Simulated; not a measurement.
{"formula": "LiCuO", "space_group": "I4/mmm", "property": "point defect", "of": {"defect": "interstitial Cu"}, "method": {"name": "HSE06 supercell at one k-point, with the atoms held where r²SCAN left them after a search in PBEsol, and corrected for its size", "program": "VASP 6.6.1, with our DFT code for the band gap and the permittivities, and pydefect 0.10.1 for the correction"}, "notes": ["Charges from +3 to −1 were calculated, in a supercell of 96 atoms whose images lie 11.4 Å apart. There, at one mean-value k-point, away from Γ, VASP relaxed six defect structures with PBEsol, and then, with r²SCAN, the best at each charge that the defect held. A relaxation stops, often at its first step in the second functional, once it is predicted to gain under 4 meV more in the first or 8 meV in the second, and that gain is counted. One that runs out of steps may have up to 50 meV left. The size correction (after Kumagai and Oba) uses a static permittivity of 6.4 to 8.6 by axis.", "Where Cu has a partly filled d or f shell, its levels are less sure, since its structures and spins come from semilocal functionals, and a hybrid too can misplace such a shell.", "Each charge's spin was chosen at a k-point that splits degenerate levels, and in PBEsol unless another came close there, so a higher one may be the true one. Only its likeliest places were calculated, so a lower one may have been missed. Only the nearest neighbours are listed, so longer bonds may be left out.", "The remaining notes are on the crystal's structure and ground state.", "r²SCAN puts Cu's and Ag's filled d levels too high, so such a compound's gap is typically 0.8 to 1.5 eV too narrow, and can close."], "structure": {"cell": {"a": 8.394, "c": 3.824}, "sites": [["Li", "8i", 0.3518, 0, 0], ["Cu", "8h", 0.3412, 0.3412, 0], ["O", "8j", 0.1904, 0.5, 0]], "relaxed_in": "r²SCAN", "starting_structure": "a measured one from the Crystallography Open Database"}, "values": {"host_band_gap_eV": 2.29, "stable_charges": [1, 0, -1], "transition_levels": [{"charges": "+1/0", "above_valence_band_eV": 1.1, "below_conduction_band_eV": 1.2}, {"charges": "0/-1", "above_valence_band_eV": 1.83, "below_conduction_band_eV": 0.46}]}, "ground_state": {"method": "r²SCAN", "program": "our DFT code", "energy_above_hull_meV_per_atom": 0, "magnetic_order": "none"}, "notes_on_the_results": {"notes": ["VASP then ran HSE06 on three of the defect's structures and on the perfect cell, with the atoms held. Those are the states that were stable in r²SCAN or might become so, with any other spin that lay lowest in PBEsol but that neither of the two could hold, and the hybrid hasn't tested any other charge. The valence-band top is the perfect cell's highest level, moved by r²SCAN's step from its k-point to the true top, and the gap of 2.3 eV is HSE06's by our DFT code.", "As the Fermi level rises through the gap, the defect's charge goes from +1 to 0, then −1. (+1/0) lies 1.10 eV above the valence-band top and 1.20 eV below the conduction-band bottom. (0/−1) lies 1.83 eV above the valence-band top and 0.46 eV below the conduction-band bottom.", "Counting from the valence-band top, the study from r²SCAN's energies, in the same gap, has (+1/0) at 1.20 eV; (0/−1) at 1.84 eV.", "At a charge of +1, it has 8 Cu at 2.58 Å and 4 Li at 3.02 Å. At a charge of 0, with one unpaired electron and 43% of the atoms' spin on five Cu, it has 8 Cu at 2.61 Å and 4 Li at 2.96 Å. At a charge of −1, it has 8 Cu at 2.64 Å and 4 Li at 2.88 Å."], "on_the_method": {"known_error": "This sort of defect wasn't checked systematically, but donors' levels deeper than 0.1 eV were 0.3 eV from measured ones on average, and anion vacancies' 0.5 eV."}}, "run_times": {"this_property": ["Our DFT code, r²SCAN single point (12 atoms, 81 k-points): 9 s on 4 vCPUs (AMD EPYC).", "Our DFT code, HSE06 single point with band energies (12 atoms, 192 k-points, bands at 2 k-points): 51 s on 16 vCPUs (AMD EPYC).", "Our DFT code, r²SCAN single point with band energies (12 atoms, 192 k-points, bands at 4 k-points): 8 s on 4 vCPUs (AMD EPYC).", "Our DFT code, r²SCAN DFPT Γ-point phonons, permittivity and Born charges with their ground state (12 atoms, 160 k-points, further k-points of its own for the field's response): 24 s on 16 vCPUs (AMD EPYC).", "pydefect, finite-size charge corrections, 9 runs: 2 to 3 s each on 4 vCPUs, summing to 21 s.", "Its runs, timed or not, include those on the perfect crystal, and the semilocal search for the defect's structures."]}}